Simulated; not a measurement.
{"formula": "Al8SiO14", "space_group": "Pmc2_1", "property": "Raman spectrum", "method": {"name": "harmonic modes at Γ, from force constants, Born charges and Raman tensors by perturbation theory in r²SCAN, with Placzek's formula for a powder's areas at 532 nm and 300 K, off resonance", "program": "The DFT code, with our own scripts for the modes, their symmetries and their areas", "known_error": "In our tests on 40 insulators, half of 110 measured Raman lines were met within 1.4%, and nine in ten within 7%; the line of largest area was the one that is measured strongest in 8 of 10 crystals (whose spectra we took from memory), and no efficiency was set against a measured one."}, "notes": ["Strongest means of largest area. Widths aren't calculated, and a narrow line may stand taller.", "Only a few kinds of bond are examined in naming a mode's motion, so it may also stretch others.", "Polar modes are given at their transverse frequencies, with only the Raman area that is scattered within about 15 cm⁻¹ of those. Their longitudinal and oblique waves scatter at other frequencies, and are left out of the lines, the total and the shares.", "Stability away from Γ wasn't calculated.", "The remaining notes are on the crystal's structure and ground state.", "The gap in r²SCAN is typically 20 to 30% too narrow, by our tests."], "structure": {"cell": {"a": 2.938, "b": 7.688, "c": 22.99}, "sites": [["Al", "2a", 0, -0.003, 0], ["Al", "2a", 0, 0.0632, 0.1306], ["Al", "2a", 0, 0.1047, 0.7964], ["Al", "2a", 0, 0.4414, 0.6987], ["Al", "2a", 0, 0.4845, 0.825], ["Al", "2b", 0.5, 0.2684, 0.5858], ["Al", "2b", 0.5, 0.2302, 0.2442], ["Al", "2b", 0.5, 0.2459, 0.9108], ["Si", "2a", 0, 0.3737, 0.0292], ["O", "2a", 0, 0.1611, 0.8708], ["O", "2a", 0, 0.1587, 0.1964], ["O", "2a", 0, 0.2028, 0.5352], ["O", "2a", 0, 0.1802, 0.0597], ["O", "2a", 0, 0.3202, 0.7657], ["O", "2a", 0, 0.3447, 0.6295], ["O", "2a", 0, 0.3165, 0.2896], ["O", "2a", 0, 0.3426, 0.9605], ["O", "2b", 0.5, 0.0059, 0.2797], ["O", "2b", 0.5, 0.0523, 0.6199], ["O", "2b", 0.5, 0.0488, 0.964], ["O", "2b", 0.5, 0.4492, 0.8653], ["O", "2b", 0.5, 0.4409, 0.2008], ["O", "2b", 0.5, 0.4699, 0.0471]], "relaxed_in": "r²SCAN", "starting_structure": "a calculated one from the Materials Project"}, "values": {"lines_allowed_by_symmetry": 135, "strongest_line_cm-1": 60, "strongest_line_percent_of_area": 10, "strongest_line_efficiency_1e-9_per_cm_per_sr": 7.1, "total_efficiency_1e-9_per_cm_per_sr": 69, "lines": [{"frequency_cm-1": 60, "symmetry": "A1", "area_percent_of_strongest": 100, "kinetic_energy_and_motion": "O 46%, Al 46%"}, {"frequency_cm-1": 68, "symmetry": "A2", "area_percent_of_strongest": "<1", "kinetic_energy_and_motion": "Al 49%, O 47%"}, {"frequency_cm-1": 70, "symmetry": "A2", "area_percent_of_strongest": "<1", "kinetic_energy_and_motion": "O 47%, Al 43%"}, {"frequency_cm-1": 74, "symmetry": "A1", "area_percent_of_strongest": 30, "kinetic_energy_and_motion": "O 54%, Al 38%"}, {"frequency_cm-1": 94, "symmetry": "B2", "area_percent_of_strongest": "<1", "kinetic_energy_and_motion": "O 50%, Al 43%"}, {"frequency_cm-1": 106, "symmetry": "B2", "area_percent_of_strongest": 16, "kinetic_energy_and_motion": "O 53%, Al 42%"}, {"frequency_cm-1": 120, "symmetry": "B2", "area_percent_of_strongest": "<1", "kinetic_energy_and_motion": "O 51%, Al 36%"}, {"frequency_cm-1": 123, "symmetry": "B1", "area_percent_of_strongest": "<1", "kinetic_energy_and_motion": "O 48%, Al 40%"}, {"frequency_cm-1": 136, "symmetry": "A1", "area_percent_of_strongest": 12, "kinetic_energy_and_motion": "O 62%, Al 33%"}, {"frequency_cm-1": 148, "symmetry": "B2", "area_percent_of_strongest": "<1", "kinetic_energy_and_motion": "O 70%, Al 30%"}, {"frequency_cm-1": 148, "symmetry": "B1", "area_percent_of_strongest": "<1", "kinetic_energy_and_motion": "Al 60%, O 39%"}, {"frequency_cm-1": 162, "symmetry": "A1", "area_percent_of_strongest": 14, "kinetic_energy_and_motion": "O 58%, Al 41%"}, {"frequency_cm-1": 172, "symmetry": "A1", "area_percent_of_strongest": 29, "kinetic_energy_and_motion": "O 67%, Al 30%"}, {"frequency_cm-1": 181, "symmetry": "B2", "area_percent_of_strongest": "<1", "kinetic_energy_and_motion": "O 58%, Al 41%"}, {"frequency_cm-1": 185, "symmetry": "A1", "area_percent_of_strongest": 8, "kinetic_energy_and_motion": "O 65%, Al 34%"}, {"frequency_cm-1": 185, "symmetry": "A2", "area_percent_of_strongest": "<1", "kinetic_energy_and_motion": "Al 57%, O 37%"}, {"frequency_cm-1": 190, "symmetry": "B2", "area_percent_of_strongest": "<1", "kinetic_energy_and_motion": "O 70%, Al 30%"}, {"frequency_cm-1": 194, "symmetry": "A2", "area_percent_of_strongest": "<1", "kinetic_energy_and_motion": "Al 47%, O 41%"}, {"frequency_cm-1": 200, "symmetry": "B2", "area_percent_of_strongest": "<1", "kinetic_energy_and_motion": "O 56%, Al 43%"}, {"frequency_cm-1": 205, "symmetry": "B1", "area_percent_of_strongest": 1, "kinetic_energy_and_motion": "O 41%, Al 36%, Si 24%"}, {"frequency_cm-1": 208, "symmetry": "A2", "area_percent_of_strongest": 2, "kinetic_energy_and_motion": "Al 49%, O 38%"}, {"frequency_cm-1": 212, "symmetry": "A1", "area_percent_of_strongest": 30, "kinetic_energy_and_motion": "O 58%, Al 38%"}, {"frequency_cm-1": 213, "symmetry": "B1", "area_percent_of_strongest": "<1", "kinetic_energy_and_motion": "Al 58%, O 35%"}, {"frequency_cm-1": 217, "symmetry": "A2", "area_percent_of_strongest": "<1", "kinetic_energy_and_motion": "Al 55%, O 37%"}, {"frequency_cm-1": 219, "symmetry": "B1", "area_percent_of_strongest": "<1", "kinetic_energy_and_motion": "Al 61%, O 34%"}, {"frequency_cm-1": 225, "symmetry": "B2", "area_percent_of_strongest": 2, "kinetic_energy_and_motion": "O 62%, Al 34%"}, {"frequency_cm-1": 226, "symmetry": "A1", "area_percent_of_strongest": 29, "kinetic_energy_and_motion": "O 51%, Al 47%"}, {"frequency_cm-1": 232, "symmetry": "A1", "area_percent_of_strongest": 15, "kinetic_energy_and_motion": "O 67%, Al 28%"}, {"frequency_cm-1": 236, "symmetry": "B2", "area_percent_of_strongest": "<1", "kinetic_energy_and_motion": "O 56%, Al 39%"}, {"frequency_cm-1": 242, "symmetry": "B2", "area_percent_of_strongest": 2, "kinetic_energy_and_motion": "Al 53%, O 41%"}, {"frequency_cm-1": 246, "symmetry": "A2", "area_percent_of_strongest": "<1", "kinetic_energy_and_motion": "Al 60%, O 39%"}, {"frequency_cm-1": 247, "symmetry": "B1", "area_percent_of_strongest": "<1", "kinetic_energy_and_motion": "Al 57%, O 43%"}, {"frequency_cm-1": 257, "symmetry": "A2", "area_percent_of_strongest": "<1", "kinetic_energy_and_motion": "O 58%, Al 42%"}, {"frequency_cm-1": 258, "symmetry": "B1", "area_percent_of_strongest": "<1", "kinetic_energy_and_motion": "O 57%, Al 43%"}, {"frequency_cm-1": 268, "symmetry": "A1", "area_percent_of_strongest": "<1", "kinetic_energy_and_motion": "O 50%, Al 48%"}, {"frequency_cm-1": 271, "symmetry": "B1", "area_percent_of_strongest": "<1", "kinetic_energy_and_motion": "Al 68%, O 32%"}, {"frequency_cm-1": 275, "symmetry": "A2", "area_percent_of_strongest": "<1", "kinetic_energy_and_motion": "Al 67%, O 33%"}, {"frequency_cm-1": 281, "symmetry": "A1", "area_percent_of_strongest": 49, "kinetic_energy_and_motion": "O 55%, Si 23%, Al 22%"}, {"frequency_cm-1": 284, "symmetry": "B2", "area_percent_of_strongest": 7, "kinetic_energy_and_motion": "O 57%, Al 27%, Si 16%"}, {"frequency_cm-1": 298, "symmetry": "B2", "area_percent_of_strongest": "<1", "kinetic_energy_and_motion": "O 79%, Al 19%"}, {"frequency_cm-1": 302, "symmetry": "A1", "area_percent_of_strongest": 1, "kinetic_energy_and_motion": "Al 50%, O 50%"}, {"frequency_cm-1": 313, "symmetry": "A1", "area_percent_of_strongest": 17, "kinetic_energy_and_motion": "O 68%, Al 32%"}, {"frequency_cm-1": 321, "symmetry": "B1", "area_percent_of_strongest": "<1", "kinetic_energy_and_motion": "O 74%, Al 26%"}, {"frequency_cm-1": 323, "symmetry": "A2", "area_percent_of_strongest": "<1", "kinetic_energy_and_motion": "O 65%, Al 35%"}, {"frequency_cm-1": 331, "symmetry": "A2", "area_percent_of_strongest": 1, "kinetic_energy_and_motion": "O 87%"}, {"frequency_cm-1": 333, "symmetry": "B1", "area_percent_of_strongest": 2, "kinetic_energy_and_motion": "O 78%, Al 22%"}, {"frequency_cm-1": 337, "symmetry": "B2", "area_percent_of_strongest": 3, "kinetic_energy_and_motion": "Al 55%, O 44%"}, {"frequency_cm-1": 338, "symmetry": "A1", "area_percent_of_strongest": 32, "kinetic_energy_and_motion": "O 65%, Al 33%"}, {"frequency_cm-1": 346, "symmetry": "B2", "area_percent_of_strongest": 9, "kinetic_energy_and_motion": "O 58%, Al 38%"}, {"frequency_cm-1": 350, "symmetry": "B2", "area_percent_of_strongest": 7, "kinetic_energy_and_motion": "O 62%, Al 35%"}, {"frequency_cm-1": 356, "symmetry": "A1", "area_percent_of_strongest": 46, "kinetic_energy_and_motion": "O 52%, Al 45%"}, {"frequency_cm-1": 361, "symmetry": "B1", "area_percent_of_strongest": 13, "kinetic_energy_and_motion": "O 89%; stretches Al–O"}, {"frequency_cm-1": 361, "symmetry": "A2", "area_percent_of_strongest": "<1", "kinetic_energy_and_motion": "O 88%; stretches Al–O"}, {"frequency_cm-1": 378, "symmetry": "A1", "area_percent_of_strongest": 18, "kinetic_energy_and_motion": "O 63%, Al 35%"}, {"frequency_cm-1": 379, "symmetry": "A2", "area_percent_of_strongest": "<1", "kinetic_energy_and_motion": "O 96%; stretches Al–O"}, {"frequency_cm-1": 380, "symmetry": "B1", "area_percent_of_strongest": 4, "kinetic_energy_and_motion": "O 96%; stretches Al–O"}, {"frequency_cm-1": 385, "symmetry": "B2", "area_percent_of_strongest": 2, "kinetic_energy_and_motion": "O 77%, Al 21%"}, {"frequency_cm-1": 389, "symmetry": "A1", "area_percent_of_strongest": 14, "kinetic_energy_and_motion": "O 74%, Al 25%"}, {"frequency_cm-1": 394, "symmetry": "B2", "area_percent_of_strongest": "<1", "kinetic_energy_and_motion": "O 65%, Al 32%"}, {"frequency_cm-1": 402, "symmetry": "B1", "area_percent_of_strongest": 9, "kinetic_energy_and_motion": "O 80%, Si 17%"}, {"frequency_cm-1": 403, "symmetry": "A2", "area_percent_of_strongest": 2, "kinetic_energy_and_motion": "O 80%, Si 17%"}, {"frequency_cm-1": 408, "symmetry": "B2", "area_percent_of_strongest": "<1", "kinetic_energy_and_motion": "O 56%, Al 44%"}, {"frequency_cm-1": 408, "symmetry": "A1", "area_percent_of_strongest": 31, "kinetic_energy_and_motion": "O 61%, Al 39%"}, {"frequency_cm-1": 425, "symmetry": "A1", "area_percent_of_strongest": 2, "kinetic_energy_and_motion": "O 55%, Al 45%"}, {"frequency_cm-1": 435, "symmetry": "B2", "area_percent_of_strongest": "<1", "kinetic_energy_and_motion": "O 66%, Al 32%"}, {"frequency_cm-1": 443, "symmetry": "A1", "area_percent_of_strongest": 15, "kinetic_energy_and_motion": "O 70%, Al 27%"}, {"frequency_cm-1": 448, "symmetry": "A1", "area_percent_of_strongest": 14, "kinetic_energy_and_motion": "O 65%, Al 31%"}, {"frequency_cm-1": 449, "symmetry": "B2", "area_percent_of_strongest": "<1", "kinetic_energy_and_motion": "O 52%, Al 46%"}, {"frequency_cm-1": 453, "symmetry": "B2", "area_percent_of_strongest": "<1", "kinetic_energy_and_motion": "O 63%, Al 32%"}, {"frequency_cm-1": 475, "symmetry": "A1", "area_percent_of_strongest": 2, "kinetic_energy_and_motion": "O 52%, Al 47%"}, {"frequency_cm-1": 475, "symmetry": "B1", "area_percent_of_strongest": 1, "kinetic_energy_and_motion": "O 61%, Al 39%; stretches Al–O"}, {"frequency_cm-1": 475, "symmetry": "A2", "area_percent_of_strongest": "<1", "kinetic_energy_and_motion": "O 61%, Al 39%; stretches Al–O"}, {"frequency_cm-1": 482, "symmetry": "B2", "area_percent_of_strongest": "<1", "kinetic_energy_and_motion": "O 51%, Al 48%"}, {"frequency_cm-1": 489, "symmetry": "B2", "area_percent_of_strongest": "<1", "kinetic_energy_and_motion": "O 56%, Al 44%"}, {"frequency_cm-1": 498, "symmetry": "A1", "area_percent_of_strongest": 5, "kinetic_energy_and_motion": "Al 58%, O 42%; stretches Al–O"}, {"frequency_cm-1": 504, "symmetry": "B2", "area_percent_of_strongest": 2, "kinetic_energy_and_motion": "Al 68%, O 29%"}, {"frequency_cm-1": 511, "symmetry": "A1", "area_percent_of_strongest": 2, "kinetic_energy_and_motion": "Al 62%, O 33%; stretches Al–O"}, {"frequency_cm-1": 525, "symmetry": "A1", "area_percent_of_strongest": 2, "kinetic_energy_and_motion": "O 68%, Al 30%"}, {"frequency_cm-1": 528, "symmetry": "A2", "area_percent_of_strongest": "<1", "kinetic_energy_and_motion": "O 65%, Al 35%; stretches Al–O"}, {"frequency_cm-1": 528, "symmetry": "B1", "area_percent_of_strongest": "<1", "kinetic_energy_and_motion": "O 65%, Al 35%; stretches Al–O"}, {"frequency_cm-1": 538, "symmetry": "A1", "area_percent_of_strongest": "<1", "kinetic_energy_and_motion": "Al 54%, O 43%"}, {"frequency_cm-1": 538, "symmetry": "B2", "area_percent_of_strongest": "<1", "kinetic_energy_and_motion": "O 64%, Al 36%"}, {"frequency_cm-1": 550, "symmetry": "B2", "area_percent_of_strongest": "<1", "kinetic_energy_and_motion": "O 57%, Al 41%; stretches Al–O"}, {"frequency_cm-1": 561, "symmetry": "A1", "area_percent_of_strongest": 5, "kinetic_energy_and_motion": "Al 57%, O 42%"}, {"frequency_cm-1": 564, "symmetry": "B1", "area_percent_of_strongest": 1, "kinetic_energy_and_motion": "O 69%, Al 31%; stretches Al–O"}, {"frequency_cm-1": 564, "symmetry": "A2", "area_percent_of_strongest": "<1", "kinetic_energy_and_motion": "O 69%, Al 31%; stretches Al–O"}, {"frequency_cm-1": 576, "symmetry": "A1", "area_percent_of_strongest": "<1", "kinetic_energy_and_motion": "O 53%, Al 42%"}, {"frequency_cm-1": 580, "symmetry": "B2", "area_percent_of_strongest": 3, "kinetic_energy_and_motion": "O 49%, Al 38%"}, {"frequency_cm-1": 585, "symmetry": "B2", "area_percent_of_strongest": "<1", "kinetic_energy_and_motion": "O 53%, Al 46%; stretches Al–O"}, {"frequency_cm-1": 589, "symmetry": "A1", "area_percent_of_strongest": 11, "kinetic_energy_and_motion": "O 62%, Al 37%"}, {"frequency_cm-1": 592, "symmetry": "B2", "area_percent_of_strongest": 1, "kinetic_energy_and_motion": "Al 49%, O 49%"}, {"frequency_cm-1": 595, "symmetry": "A1", "area_percent_of_strongest": 2, "kinetic_energy_and_motion": "O 45%, Al 45%"}, {"frequency_cm-1": 613, "symmetry": "B2", "area_percent_of_strongest": 3, "kinetic_energy_and_motion": "Al 58%, O 41%"}, {"frequency_cm-1": 634, "symmetry": "A1", "area_percent_of_strongest": 3, "kinetic_energy_and_motion": "O 65%, Al 35%; stretches Al–O"}, {"frequency_cm-1": 639, "symmetry": "B2", "area_percent_of_strongest": 2, "kinetic_energy_and_motion": "O 65%, Al 35%; stretches Al–O"}, {"frequency_cm-1": 698, "symmetry": "A1", "area_percent_of_strongest": 11, "kinetic_energy_and_motion": "O 76%, Al 17%; stretches Al–O"}, {"frequency_cm-1": 705, "symmetry": "B2", "area_percent_of_strongest": 1, "kinetic_energy_and_motion": "O 77%; stretches Al–O"}, {"frequency_cm-1": 708, "symmetry": "B2", "area_percent_of_strongest": "<1", "kinetic_energy_and_motion": "O 70%, Al 27%; stretches Al–O"}, {"frequency_cm-1": 715, "symmetry": "A1", "area_percent_of_strongest": 20, "kinetic_energy_and_motion": "O 72%, Al 19%; stretches Al–O"}, {"frequency_cm-1": 716, "symmetry": "B2", "area_percent_of_strongest": 5, "kinetic_energy_and_motion": "O 74%, Al 18%; stretches Al–O"}, {"frequency_cm-1": 721, "symmetry": "A1", "area_percent_of_strongest": 53, "kinetic_energy_and_motion": "O 69%, Al 21%; stretches Al–O"}, {"frequency_cm-1": 739, "symmetry": "A1", "area_percent_of_strongest": 5, "kinetic_energy_and_motion": "O 68%, Al 32%; stretches Al–O"}, {"frequency_cm-1": 742, "symmetry": "B2", "area_percent_of_strongest": "<1", "kinetic_energy_and_motion": "O 62%, Al 36%; stretches Al–O"}, {"frequency_cm-1": 750, "symmetry": "A1", "area_percent_of_strongest": 2, "kinetic_energy_and_motion": "O 60%, Al 40%; stretches Al–O"}, {"frequency_cm-1": 753, "symmetry": "B2", "area_percent_of_strongest": "<1", "kinetic_energy_and_motion": "O 64%, Al 32%; stretches Al–O"}, {"frequency_cm-1": 770, "symmetry": "A1", "area_percent_of_strongest": 7, "kinetic_energy_and_motion": "O 77%, Al 20%; stretches Al–O"}, {"frequency_cm-1": 782, "symmetry": "B2", "area_percent_of_strongest": 2, "kinetic_energy_and_motion": "O 79%, Al 20%; stretches Al–O"}, {"frequency_cm-1": 784, "symmetry": "A2", "area_percent_of_strongest": 10, "kinetic_energy_and_motion": "O 71%, Si 29%; stretches Si–O"}, {"frequency_cm-1": 784, "symmetry": "B1", "area_percent_of_strongest": 3, "kinetic_energy_and_motion": "O 71%, Si 29%; stretches Si–O"}, {"frequency_cm-1": 786, "symmetry": "A1", "area_percent_of_strongest": 3, "kinetic_energy_and_motion": "O 77%, Al 22%; stretches Al–O"}, {"frequency_cm-1": 797, "symmetry": "B1", "area_percent_of_strongest": 3, "kinetic_energy_and_motion": "O 69%, Al 31%; stretches Al–O"}, {"frequency_cm-1": 797, "symmetry": "A2", "area_percent_of_strongest": "<1", "kinetic_energy_and_motion": "O 69%, Al 31%; stretches Al–O"}, {"frequency_cm-1": 809, "symmetry": "B2", "area_percent_of_strongest": 3, "kinetic_energy_and_motion": "O 71%, Al 28%; stretches Al–O"}, {"frequency_cm-1": 837, "symmetry": "B2", "area_percent_of_strongest": "<1", "kinetic_energy_and_motion": "O 77%, Al 22%; stretches Al–O"}, {"frequency_cm-1": 838, "symmetry": "B1", "area_percent_of_strongest": 1, "kinetic_energy_and_motion": "O 67%, Al 33%; stretches Al–O"}, {"frequency_cm-1": 838, "symmetry": "A2", "area_percent_of_strongest": 5, "kinetic_energy_and_motion": "O 67%, Al 33%; stretches Al–O"}, {"frequency_cm-1": 839, "symmetry": "A1", "area_percent_of_strongest": 2, "kinetic_energy_and_motion": "O 76%, Al 23%; stretches Al–O"}, {"frequency_cm-1": 846, "symmetry": "A1", "area_percent_of_strongest": "<1", "kinetic_energy_and_motion": "O 66%, Al 30%; stretches Al–O"}, {"frequency_cm-1": 853, "symmetry": "A1", "area_percent_of_strongest": 2, "kinetic_energy_and_motion": "O 72%, Al 28%; stretches Al–O"}, {"frequency_cm-1": 855, "symmetry": "B2", "area_percent_of_strongest": "<1", "kinetic_energy_and_motion": "O 76%, Al 24%; stretches Al–O"}, {"frequency_cm-1": 860, "symmetry": "A2", "area_percent_of_strongest": 4, "kinetic_energy_and_motion": "O 69%, Al 31%; stretches Al–O"}, {"frequency_cm-1": 860, "symmetry": "B1", "area_percent_of_strongest": "<1", "kinetic_energy_and_motion": "O 69%, Al 31%; stretches Al–O"}, {"frequency_cm-1": 869, "symmetry": "B1", "area_percent_of_strongest": 3, "kinetic_energy_and_motion": "O 67%, Al 33%; stretches Al–O"}, {"frequency_cm-1": 869, "symmetry": "A2", "area_percent_of_strongest": 1, "kinetic_energy_and_motion": "O 67%, Al 33%; stretches Al–O"}, {"frequency_cm-1": 891, "symmetry": "A2", "area_percent_of_strongest": 5, "kinetic_energy_and_motion": "O 68%, Al 32%; stretches Al–O"}, {"frequency_cm-1": 891, "symmetry": "B1", "area_percent_of_strongest": 2, "kinetic_energy_and_motion": "O 68%, Al 32%; stretches Al–O"}, {"frequency_cm-1": 899, "symmetry": "B2", "area_percent_of_strongest": 5, "kinetic_energy_and_motion": "O 75%, Al 24%; stretches Al–O"}, {"frequency_cm-1": 906, "symmetry": "A1", "area_percent_of_strongest": 55, "kinetic_energy_and_motion": "O 76%, Al 23%; stretches Al–O"}, {"frequency_cm-1": 937, "symmetry": "B2", "area_percent_of_strongest": 2, "kinetic_energy_and_motion": "O 63%, Al 36%; stretches Al–O"}, {"frequency_cm-1": 960, "symmetry": "A1", "area_percent_of_strongest": 10, "kinetic_energy_and_motion": "O 72%, Si 23%; stretches Si–O and Al–O"}, {"frequency_cm-1": 961, "symmetry": "B2", "area_percent_of_strongest": 2, "kinetic_energy_and_motion": "O 73%, Si 23%; stretches Si–O and Al–O"}, {"frequency_cm-1": 1001, "symmetry": "A1", "area_percent_of_strongest": 20, "kinetic_energy_and_motion": "O 67%, Al 33%; stretches Al–O"}, {"frequency_cm-1": 1013, "symmetry": "B2", "area_percent_of_strongest": 8, "kinetic_energy_and_motion": "O 66%, Al 33%; stretches Al–O"}, {"frequency_cm-1": 1065, "symmetry": "A1", "area_percent_of_strongest": 61, "kinetic_energy_and_motion": "O 63%, Si 32%; stretches Si–O"}, {"frequency_cm-1": 1084, "symmetry": "B2", "area_percent_of_strongest": 2, "kinetic_energy_and_motion": "O 62%, Si 34%; stretches Si–O"}], "optical_modes_by_where_symmetry_allows_them": {"Raman": "23A2", "Raman and infrared": "45A1 + 22B1 + 45B2"}, "mean_electronic_permittivity": 2.64}, "ground_state": {"method": "r²SCAN", "program": "dft", "energy_above_hull_meV_per_atom": 104, "magnetic_order": "none"}, "notes_on_the_results": {"notes": ["In the vibration at 60 cm⁻¹, with the largest move of an atom taken as 0.1 Å, the first-order changes of length include −0.01 to +0.03 Å for Al–O (1.68 to 2.00 Å long, and changing most at 1.95).", "For the three strongest lines, the sites with at least 15% of the kinetic energy are: none in the A1 line at 60 cm⁻¹; O8 (52%) and Si (32%) in the A1 line at 1065 cm⁻¹; O6 (29%) and O3 (22%) in the A1 line at 906 cm⁻¹. An element's sites are numbered in the structure's order."]}, "run_times": {"this_property": ["r²SCAN DFPT Γ-point phonons, permittivity and Born charges with their ground state (46 atoms, 24 k-points, further k-points of its own for the field's response): 3.2 min on 16 vCPUs (AMD EPYC).", "r²SCAN DFPT Raman tensors and χ⁽²⁾ with their ground state (46 atoms, 12 k-points, 24-point k-mesh for the density and further k-points of its own for the field's response): 3.2 min on 16 vCPUs (AMD EPYC).", "Together these used 1.7 vCPU-hours."]}}